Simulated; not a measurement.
{"formula": "Sr2MnHfO6", "space_group": "C2/m", "property": "electric field gradients and quadrupole couplings", "method": {"name": "r²SCAN+U (U = 1.7 eV on Mn)", "program": "dft", "known_error": "In our tests on 74 crystals, none a known magnet or with a U, 83 quadrupole couplings lay typically 10% from the measured ones, but small ones can be far off, and in four salts with nearly degenerate d orbitals Fe's Mössbauer splittings were mostly 1.6 to 3 times too large."}, "notes": ["The gradients are for atoms at rest. Vzz is the tensor's principal value of largest size. A coupling is the size of eQVzz/h, for the isotope's tabulated quadrupole moment Q (Stone, IAEA, INDC(NDS)-0833, 2021). A site's number counts its element's sites in the structure's order.", "Spin–orbit coupling is left out, which can move the gradients at and beside Hf. In our tests it moved some heavy elements' by next to nothing, and Bi's in Bi₂Se₃ by over half.", "The gradients are those of the magnetic state, whose order, uneven filling of the orbitals or slight distortion can give a site a gradient or an asymmetry that the structure's symmetry forbids. Where it makes a site's atoms differ, the largest is given. An NQR line leaves out the hyperfine field of that order, which would split it.", "The remaining notes are on the crystal's structure and ground state.", "In our tests on oxides, the gap in r²SCAN with a U missed measured ones by 0.5 eV on average, and was about as often too wide as too narrow.", "r²SCAN+U can choose the wrong magnetic order, or give one to a crystal that really has none."], "caution": "The crystal's structure or ground state is in some doubt; see the notes after the results.", "structure": {"cell": {"a": 9.652, "b": 5.572, "c": 5.593, "beta": 125.35}, "sites": [["Sr", "4i", 0.2505, 0, 0.7516], ["Mn", "2a", 0, 0, 0], ["Hf", "2d", 0, 0.5, 0.5], ["O", "4i", 0.2402, 0, 0.2764], ["O", "8j", 0.0186, 0.2406, 0.7786]], "relaxed_in": "r²SCAN+U (U = 1.7 eV on Mn)", "starting_structure": "a calculated one from the Alexandria database"}, "values": {"sites": {"Sr": {"Vzz_1e21_V_per_m2": -1.24, "asymmetry": 0.49, "isotope": "87Sr", "quadrupole_coupling_size_MHz": 9.11, "highest_NQR_line_MHz": 1.49}, "Mn": {"Vzz_1e21_V_per_m2": 0.099, "asymmetry": 0.6, "Vzz_axis": "along b", "isotope": "55Mn", "quadrupole_coupling_size_MHz": 0.791, "highest_NQR_line_MHz": 0.223}, "Hf": {"Vzz_1e21_V_per_m2": 1.14, "asymmetry": 0.45, "isotope": "177Hf", "quadrupole_coupling_size_MHz": 92.6, "highest_NQR_line_MHz": 19.4}, "O1": {"Vzz_1e21_V_per_m2": 6.12, "asymmetry": 0.1, "isotope": "17O", "quadrupole_coupling_size_MHz": 3.79, "highest_NQR_line_MHz": 1.13}, "O2": {"Vzz_1e21_V_per_m2": 6.06, "asymmetry": 0.02, "isotope": "17O", "quadrupole_coupling_size_MHz": 3.75, "highest_NQR_line_MHz": 1.13}}}, "ground_state": {"method": "r²SCAN+U", "program": "dft", "energy_above_hull_meV_per_atom": 0, "magnetic_order": "antiferromagnetic"}, "notes_on_the_results": {"notes": ["By Löwdin's projections, Mn's d orbitals hold 4.94 electrons, and dxy + dx²−y² − (dxz + dyz)/2 − dz² is 0.00, with z along the axis of Vzz. These counts move charge from anions to cations, so they compare only between sites with like neighbours, and to about 0.03 electron. A positive imbalance makes Vzz more positive, but uneven p orbitals, which aren't counted, often outweigh it.", "The remaining notes are on the crystal's structure and ground state.", "In rougher runs, whose k-points may differ, another magnetic order lies only 0.4 meV per Mn above the one that is given, and has a gap in r²SCAN+U that is about 0.4 eV wider."]}, "run_times": {"this_property": ["r²SCAN+U single point with electric field gradients (20 atoms, 192 k-points, spin-polarised): 65 s on 16 vCPUs (AMD EPYC).", "r²SCAN+U single point (20 atoms, 192 k-points, spin-polarised): 73 s on 16 vCPUs (AMD EPYC).", "Together these used 37 vCPU-minutes."]}}